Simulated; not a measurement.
{"material": "TiSb₂ on β-Ga₂O₃(100)", "family": "contacts to zinc oxide and gallium oxide", "design": {"semiconductor": "beta-Ga2O3", "face": "(100)", "contact": "TiSb2"}, "name": "TiSb₂ on β-Ga₂O₃(100)", "semiconductor": "beta-Ga2O3", "semiconductor_face": "(100)", "contact": "TiSb2", "contact_structure": "relaxed from COD 8100156", "contact_space_group": "I4/mcm", "spin": "none, so any magnetic order is left out", "terminating_element": null, "segregated_element": null, "method": "Periodic cells of alternating semiconductor and contact, each with two interfaces and its own orientation of the contact, which takes the strain. The learned potential PET-MAD chose each cell's endings and arrangement. The DFT code then relaxed all but the semiconductor's middle in r²SCAN (PAW, 480 eV). A barrier joins r²SCAN's Fermi level to the bulk's HSE06 band edges through the electrostatic potential in that middle. It and the interface energy are means of the cell's two interfaces. The interface energy is against the bulk semiconductor and the strained contact, whose strain energy is the learned potential's, at the chemical potentials given, which are in the middle of any range that is left free, and against the pure element for any added atoms. That with no reservoir has each cell at the potentials that favour it least, of those that the two crystals allow. A relaxation has settled once its forces are under 0.12 eV/Å and the next step promises under 0.03 eV, or once they are under 0.35 eV/Å and two steps have gained under 0.03 eV.", "check_against_measurements": {"summary": "This method failed its comparison with measurements on such contacts. Against published electron barriers of 28 contacts on ZnO and β-Ga₂O₃, it was 0.57 eV off (root mean square), and 0.28 eV too low on average. The difference between two contacts was 0.75 eV off, which is worse than the 0.25 eV of predicting none, as it makes barriers vary with the metal far more than measured ones do. Compounds and interface energies are unchecked. That comparison came before the search was made to favour stoichiometric faces, and a rerun of most of its cases was still worse than predicting none. The calculated gaps of ZnO and β-Ga₂O₃ are only 2.50 and 4.19 eV, against a measured 3.35 (as quoted in Allen's thesis, University of Canterbury, 2008) and 4.88 (as quoted by Mock et al., Physical Review B 96, 245205, 2017), so hole barriers are probably too low. So these values are this method's, and aren't known to be a real contact's.", "properties": {}}, "notes": ["every interface is clean and at 0 K; the search lets the outer 3 to 4 Å of each crystal mix, which for a reactive metal can take up most or all of the contact, as that may be only 11 Å thick", "the search is short and can miss the lowest arrangement, and the barriers have no image lowering or band bending", "the k-mesh is shifted to leave out the zone's centre, so states at a band's very edge aren't sampled; a negative barrier means that the Fermi level lies in the band, and its size is rough", "in choosing the cells, any more or less O than a stoichiometric face has was priced at whichever end of the semiconductor's range of chemical potentials favours it least"], "caution": "Some of these results are doubtful; see the notes after them.", "electron_barrier_eV": 0.13, "hole_barrier_eV": 4.06, "hse06_band_gap_eV": 4.19, "interface_energy_J_per_m2": -0.43, "interface_energy_with_no_reservoir_J_per_m2": 0.84, "values_are": "means over the cells", "cells_without_a_result": 0, "barrier_standard_error_eV": 0.16, "barrier_standard_error_is": "from the 0.27 eV by which such a contact's cells usually scatter", "chemical_potentials_against_the_elements_eV": {"Ga": -2.61, "O": -1.74, "Ti": -0.63, "Sb": -0.32}, "cells": [{"contact_face": "(112)", "contact_strains_percent": [4.6, -3.8], "area_angstrom2": 52.9, "formula": "Ga53O84Sb22Ti14", "electron_barrier_eV": 0.09, "hole_barrier_eV": 4.09, "interface_energy_J_per_m2": -0.82, "rough_electron_barriers_at_the_semiconductors_upper_and_lower_faces_from_the_field_in_its_middle_eV": [0.27, -0.08], "k_mesh": [6, 4, 1], "largest_force_eV_per_angstrom": 0.153, "relaxation_settled": true, "thickest_mixed_layer_angstrom": 1.3, "contact_atoms": 36, "contact_atoms_over_3.6_angstrom_from_the_semiconductors": 21, "structure_from_the_learned_potential": {"lattice_angstrom": [[0.0, 5.808, 0.0], [-9.115, 0.0, 0.0], [-3.199, 2.441, 43.641]], "species": ["Sb", "Ti", "Sb", "Ti", "Sb", "Sb", "Sb", "Sb", "Sb", "Ti", "O", "Ti", "O", "O", "Ti", "Ga", "Ga", "Ga", "O", "O", "O", "O", "O", "O", "O", "Ga", "O", "Ga", "O", "Ga", "Ga", "Ga", "Ga", "O", "O", "O", "O", "O", "O", "Ga", "Ga", "Ga", "Ga", "Ga", "Ga", "O", "O", "O", "O", "O", "O", "O", "O", "O", "O", "O", "O", "Ga", "Ga", "Ga", "Ga", "Ga", "Ga", "O", "O", "O", "O", "O", "O", "Ga", "Ga", "Ga", "Ga", "Ga", "Ga", "O", "O", "O", "O", "O", "O", "O", "O", "O", "O", "O", "O", "Ga", "Ga", "Ga", "Ga", "Ga", "Ga", "O", "O", "O", "O", "O", "O", "Ga", "Ga", "Ga", "Ga", "Ga", "Ga", "O", "O", "O", "O", "O", "O", "O", "O", "O", "O", "O", "O", "Ga", "Ga", "Ga", "Ga", "Ga", "Ga", "O", "O", "O", "O", "O", "O", "Ga", "Ga", "Ga", "Ga", "Ga", "O", "O", "O", "Ga", "O", "O", "O", "O", "O", "O", "Ga", "Ti", "Ti", "O", "O", "O", "Ga", "Ti", "Sb", "Sb", "Sb", "Sb", "Ti", "Ti", "Sb", "Sb", "Sb", "Sb", "Sb", "Sb", "Ti", "Ti", "Sb", "Sb", "Sb", "Sb", "Ti", "Ti", "Sb"], "cartesian_positions_angstrom": [[-6.058, 3.074, -18.825], [-3.854, 1.322, -18.082], [-0.027, 4.276, -18.126], [-8.274, 1.29, -18.039], [-2.843, 4.203, -17.948], [-6.089, 5.449, -17.055], [-1.538, 1.4, -16.471], [-4.565, 2.567, -15.663], [-7.497, 2.489, -15.667], [-3.538, 5.453, -15.432], [-2.01, 4.72, -14.481], [-6.319, 4.514, -14.091], [-4.862, 5.657, -13.748], [-7.942, 5.341, -13.59], [-0.736, 4.735, -13.266], [-7.805, 1.594, -13.204], [-4.577, 1.689, -13.125], [-1.494, 1.41, -12.865], [-6.129, 2.915, -12.878], [-0.138, 2.889, -12.77], [-2.966, 2.563, -12.744], [-7.654, 1.501, -11.199], [-4.728, 1.502, -11.159], [-1.459, 4.416, -11.153], [-4.544, 4.195, -10.942], [-3.0, 3.077, -10.886], [-7.587, 4.184, -10.895], [-6.067, 2.994, -10.852], [-1.483, 1.703, -10.85], [-9.075, 2.978, -10.777], [-4.585, 0.002, -10.05], [-7.591, 0.006, -10.036], [-1.514, 0.07, -9.951], [-3.069, 0.072, -9.026], [-6.086, 0.063, -9.014], [-9.09, 0.064, -8.992], [-3.024, 2.922, -8.974], [-6.083, 2.835, -8.943], [-9.106, 2.909, -8.895], [-4.549, 2.922, -7.899], [-1.53, 2.922, -7.856], [-7.577, 2.926, -7.842], [-6.073, 5.753, -7.044], [-3.052, 5.752, -7.04], [-9.108, 5.744, -7.029], [-4.561, 4.535, -7.046], [-1.528, 4.551, -7.04], [-7.584, 4.541, -7.008], [-4.549, 1.348, -6.917], [-1.526, 1.338, -6.914], [-7.593, 1.339, -6.894], [-3.041, 0.149, -5.077], [-0.005, 0.15, -5.074], [-6.067, 0.151, -5.076], [-3.038, 2.77, -4.931], [0.0, 2.77, -4.931], [-6.076, 2.77, -4.931], [-1.519, 1.561, -4.864], [-7.596, 1.561, -4.864], [-4.557, 1.561, -4.864], [-3.038, 4.38, -4.054], [0.0, 4.38, -4.054], [-6.076, 4.38, -4.054], [-1.519, 4.423, -3.02], [-7.596, 4.423, -3.02], [-4.557, 4.423, -3.02], [-1.519, 1.426, -2.931], [-7.596, 1.426, -2.931], [-4.557, 1.426, -2.931], [0.0, 1.469, -1.897], [-6.076, 1.469, -1.897], [-3.038, 1.469, -1.897], [-1.519, 4.288, -1.087], [-7.596, 4.288, -1.087], [-4.557, 4.288, -1.087], [0.0, 3.079, -1.02], [-6.076, 3.079, -1.02], [-3.038, 3.079, -1.02], [0.0, 5.69, -0.913], [-6.076, 5.69, -0.913], [-3.038, 5.69, -0.913], [-1.519, 4.504, 0.913], [-7.596, 4.504, 0.913], [-4.557, 4.504, 0.913], [-1.519, 1.308, 1.02], [-7.596, 1.308, 1.02], [-4.557, 1.308, 1.02], [0.0, 0.099, 1.087], [-6.076, 0.099, 1.087], [-3.038, 0.099, 1.087], [-1.519, 2.918, 1.897], [-7.596, 2.918, 1.897], [-4.557, 2.918, 1.897], [0.0, 2.961, 2.931], [-6.076, 2.961, 2.931], [-3.038, 2.961, 2.931], [0.0, 5.772, 3.02], [-6.076, 5.772, 3.02], [-3.038, 5.772, 3.02], [-7.596, 0.006, 4.054], [-4.557, 0.006, 4.054], [-1.519, 0.006, 4.054], [0.0, 2.826, 4.864], [-6.076, 2.826, 4.864], [-3.038, 2.826, 4.864], [-7.596, 1.616, 4.931], [-4.557, 1.616, 4.931], [-1.519, 1.616, 4.931], [-7.6, 4.232, 5.067], [-4.554, 4.233, 5.067], [-1.519, 4.233, 5.064], [-6.073, 3.046, 6.896], [-0.014, 3.043, 6.912], [-3.029, 3.049, 6.906], [-9.116, 5.651, 6.997], [-3.042, 5.658, 7.002], [-6.074, 5.65, 6.999], [-1.523, 4.453, 7.027], [-7.594, 4.447, 7.031], [-4.557, 4.448, 7.039], [-6.076, 1.457, 7.842], [-0.022, 1.452, 7.858], [-3.03, 1.464, 7.856], [-7.603, 1.47, 8.891], [-4.555, 1.51, 8.904], [-1.53, 1.411, 8.955], [-7.577, 4.327, 8.993], [-1.518, 4.369, 9.0], [-4.556, 4.369, 9.015], [0.011, 4.26, 9.975], [-3.031, 4.389, 10.017], [-6.074, 4.451, 10.034], [-7.589, 1.471, 10.787], [-4.565, 1.522, 10.804], [-6.072, 0.262, 10.873], [-9.114, 2.67, 10.878], [-3.068, 2.798, 10.931], [-1.583, 1.63, 10.874], [-6.108, 2.874, 11.103], [-3.014, 0.116, 11.124], [-9.027, 5.724, 11.154], [-4.501, 1.478, 12.762], [-7.706, 1.438, 12.779], [-1.446, 1.45, 12.898], [-6.116, 2.479, 13.104], [-8.989, 0.112, 13.054], [-3.223, 0.148, 13.199], [-1.572, 4.751, 13.403], [-4.539, 4.85, 13.848], [-7.815, 4.884, 14.033], [-1.59, 3.002, 14.087], [-6.118, 4.542, 14.77], [-3.295, 1.742, 15.716], [-6.132, 1.698, 15.742], [-0.153, 2.447, 16.396], [-4.706, 4.538, 17.314], [-6.983, 2.967, 18.083], [-2.438, 2.939, 18.12], [-1.57, 5.808, 18.159], [-7.832, 5.806, 18.205], [-4.73, 1.253, 18.885], [-0.145, 2.969, 19.839], [-6.12, 4.243, 20.586], [-3.286, 4.258, 20.568], [-2.384, 1.314, 20.638], [-7.028, 1.328, 20.648], [-0.142, 5.422, 21.401], [-4.694, 1.327, 22.322], [-1.538, 2.525, 23.116], [-7.846, 2.516, 23.149], [-6.934, 5.454, 23.123], [-2.474, 5.436, 23.075], [-4.702, 3.757, 23.891]]}, "structure_relaxed_in_r2scan": {"lattice_angstrom": [[0.0, 5.808, 0.0], [-9.115, 0.0, 0.0], [-3.359, 2.732, 43.544]], "species": ["Sb", "Ti", "Sb", "Ti", "Sb", "Sb", "Sb", "Sb", "Sb", "Ti", "O", "Ti", "O", "O", "Ti", "Ga", "Ga", "Ga", "O", "O", "O", "O", "O", "O", "O", "Ga", "O", "Ga", "O", "Ga", "Ga", "Ga", "Ga", "O", "O", "O", "O", "O", "O", "Ga", "Ga", "Ga", "Ga", "Ga", "Ga", "O", "O", "O", "O", "O", "O", "O", "O", "O", "O", "O", "O", "Ga", "Ga", "Ga", "Ga", "Ga", "Ga", "O", "O", "O", "O", "O", "O", "Ga", "Ga", "Ga", "Ga", "Ga", "Ga", "O", "O", "O", "O", "O", "O", "O", "O", "O", "O", "O", "O", "Ga", "Ga", "Ga", "Ga", "Ga", "Ga", "O", "O", "O", "O", "O", "O", "Ga", "Ga", "Ga", "Ga", "Ga", "Ga", "O", "O", "O", "O", "O", "O", "O", "O", "O", "O", "O", "O", "Ga", "Ga", "Ga", "Ga", "Ga", "Ga", "O", "O", "O", "O", "O", "O", "Ga", "Ga", "Ga", "Ga", "Ga", "O", "O", "O", "Ga", "O", "O", "O", "O", "O", "O", "Ga", "Ti", "Ti", "O", "O", "O", "Ga", "Ti", "Sb", "Sb", "Sb", "Sb", "Ti", "Ti", "Sb", "Sb", "Sb", "Sb", "Sb", "Sb", "Ti", "Ti", "Sb", "Sb", "Sb", "Sb", "Ti", "Ti", "Sb"], "cartesian_positions_angstrom": [[-6.024, 2.805, -18.792], [-3.768, 1.051, -18.005], [0.015, 4.054, -18.08], [-8.249, 1.086, -18.045], [-2.808, 3.943, -17.963], [-6.09, 5.263, -17.035], [-1.439, 1.379, -16.343], [-4.554, 2.44, -15.646], [-7.451, 2.388, -15.769], [-3.533, 5.164, -15.385], [-1.962, 4.47, -14.667], [-6.384, 4.621, -14.14], [-4.696, 5.463, -13.856], [-8.254, 4.997, -13.875], [-0.769, 4.518, -13.345], [-7.493, 1.708, -13.158], [-4.661, 1.624, -13.145], [-1.486, 1.309, -12.96], [-6.16, 3.184, -12.807], [-0.103, 2.721, -12.767], [-2.981, 2.464, -12.739], [-7.589, 1.616, -11.032], [-4.723, 1.538, -11.109], [-1.45, 4.315, -11.115], [-4.508, 4.202, -10.863], [-3.018, 2.978, -10.903], [-7.636, 4.245, -10.836], [-6.08, 3.079, -10.835], [-1.475, 1.632, -10.831], [-9.08, 2.934, -10.773], [-4.574, 0.026, -10.03], [-7.595, 0.059, -9.993], [-1.51, 0.002, -9.975], [-3.052, 0.053, -8.991], [-6.074, 0.069, -8.968], [-9.11, 0.06, -8.949], [-3.02, 2.896, -8.94], [-6.077, 2.879, -8.896], [-9.115, 2.91, -8.857], [-4.542, 2.932, -7.89], [-1.532, 2.912, -7.849], [-7.582, 2.936, -7.838], [-6.07, 5.749, -7.037], [-3.044, 5.743, -7.041], [-9.114, 5.733, -7.025], [-4.554, 4.53, -6.981], [-1.529, 4.529, -6.975], [-7.586, 4.537, -6.948], [-4.546, 1.348, -6.883], [-1.528, 1.332, -6.867], [-7.593, 1.343, -6.865], [-3.04, 0.157, -5.042], [-0.002, 0.157, -5.042], [-6.068, 0.16, -5.042], [-3.038, 2.77, -4.931], [0.0, 2.77, -4.931], [-6.076, 2.77, -4.931], [-1.519, 1.561, -4.864], [-7.596, 1.561, -4.864], [-4.557, 1.561, -4.864], [-3.038, 4.38, -4.054], [0.0, 4.38, -4.054], [-6.076, 4.38, -4.054], [-1.519, 4.423, -3.02], [-7.596, 4.423, -3.02], [-4.557, 4.423, -3.02], [-1.519, 1.426, -2.931], [-7.596, 1.426, -2.931], [-4.557, 1.426, -2.931], [0.0, 1.469, -1.897], [-6.076, 1.469, -1.897], [-3.038, 1.469, -1.897], [-1.519, 4.288, -1.087], [-7.596, 4.288, -1.087], [-4.557, 4.288, -1.087], [0.0, 3.079, -1.02], [-6.076, 3.079, -1.02], [-3.038, 3.079, -1.02], [0.0, 5.69, -0.913], [-6.076, 5.69, -0.913], [-3.038, 5.69, -0.913], [-1.519, 4.504, 0.913], [-7.596, 4.504, 0.913], [-4.557, 4.504, 0.913], [-1.519, 1.308, 1.02], [-7.596, 1.308, 1.02], [-4.557, 1.308, 1.02], [0.0, 0.099, 1.087], [-6.076, 0.099, 1.087], [-3.038, 0.099, 1.087], [-1.519, 2.918, 1.897], [-7.596, 2.918, 1.897], [-4.557, 2.918, 1.897], [0.0, 2.961, 2.931], [-6.076, 2.961, 2.931], [-3.038, 2.961, 2.931], [0.0, 5.772, 3.02], [-6.076, 5.772, 3.02], [-3.038, 5.772, 3.02], [-7.596, 0.006, 4.054], [-4.557, 0.006, 4.054], [-1.519, 0.006, 4.054], [0.0, 2.826, 4.864], [-6.076, 2.826, 4.864], [-3.038, 2.826, 4.864], [-7.596, 1.616, 4.931], [-4.557, 1.616, 4.931], [-1.519, 1.616, 4.931], [-7.598, 4.225, 5.036], [-4.555, 4.225, 5.037], [-1.519, 4.226, 5.03], [-6.071, 3.044, 6.865], [-0.012, 3.042, 6.872], [-3.029, 3.049, 6.87], [-9.114, 5.661, 6.942], [-3.038, 5.668, 6.947], [-6.073, 5.655, 6.943], [-1.52, 4.46, 7.026], [-7.593, 4.451, 7.031], [-4.553, 4.452, 7.04], [-6.076, 1.447, 7.84], [-0.024, 1.451, 7.853], [-3.028, 1.461, 7.853], [-7.606, 1.466, 8.858], [-4.553, 1.504, 8.871], [-1.527, 1.413, 8.921], [-7.584, 4.33, 8.958], [-1.517, 4.374, 8.963], [-4.55, 4.37, 8.978], [0.007, 4.282, 9.972], [-3.027, 4.39, 10.009], [-6.074, 4.418, 10.014], [-7.593, 1.457, 10.786], [-4.562, 1.505, 10.804], [-6.073, 0.242, 10.808], [-9.117, 2.672, 10.82], [-3.06, 2.782, 10.872], [-1.572, 1.604, 10.891], [-6.1, 2.849, 11.041], [-3.011, 0.121, 11.081], [-9.047, 5.76, 11.108], [-4.523, 1.445, 12.725], [-7.694, 1.429, 12.729], [-1.46, 1.467, 12.869], [-6.112, 2.473, 13.119], [-8.982, 0.111, 13.081], [-3.226, 0.138, 13.228], [-1.561, 4.756, 13.381], [-4.489, 4.818, 13.837], [-7.839, 4.891, 14.016], [-1.541, 2.998, 14.084], [-6.096, 4.526, 14.739], [-3.359, 1.84, 15.654], [-6.21, 1.659, 15.765], [-0.209, 2.695, 16.435], [-4.822, 4.53, 17.324], [-7.072, 2.964, 18.083], [-2.526, 2.999, 18.081], [-1.661, 5.817, 18.128], [-7.924, 5.824, 18.218], [-4.829, 1.262, 18.87], [-0.253, 3.003, 19.819], [-6.241, 4.269, 20.584], [-3.393, 4.273, 20.557], [-2.487, 1.343, 20.588], [-7.139, 1.332, 20.644], [-0.246, 5.466, 21.367], [-4.803, 1.369, 22.267], [-1.668, 2.57, 23.051], [-7.955, 2.558, 23.111], [-7.033, 5.498, 23.089], [-2.597, 5.513, 23.011], [-4.82, 3.806, 23.829]]}}, {"contact_face": "(110)", "contact_strains_percent": [0.1, -3.8], "area_angstrom2": 52.9, "formula": "Ga48O76Sb23Ti14", "electron_barrier_eV": 0.2, "hole_barrier_eV": 3.98, "interface_energy_J_per_m2": -0.39, "rough_electron_barriers_at_the_semiconductors_upper_and_lower_faces_from_the_field_in_its_middle_eV": [0.08, 0.32], "k_mesh": [6, 4, 1], "largest_force_eV_per_angstrom": 0.128, "relaxation_settled": true, "thickest_mixed_layer_angstrom": 0.0, "contact_atoms": 37, "contact_atoms_over_3.6_angstrom_from_the_semiconductors": 23, "structure_from_the_learned_potential": {"lattice_angstrom": [[0.0, 5.808, 0.0], [-9.115, 0.0, 0.0], [0.968, 1.323, 40.433]], "species": ["Sb", "Sb", "Sb", "Sb", "Sb", "Sb", "Sb", "Ti", "O", "O", "O", "O", "O", "Ga", "O", "Ga", "Ga", "Ga", "Ga", "Ga", "O", "O", "O", "O", "O", "O", "Ga", "Ga", "Ga", "Ga", "Ga", "Ga", "O", "O", "O", "O", "O", "O", "O", "O", "O", "O", "O", "O", "Ga", "Ga", "Ga", "Ga", "Ga", "Ga", "O", "O", "O", "O", "O", "O", "Ga", "Ga", "Ga", "Ga", "Ga", "Ga", "O", "O", "O", "O", "O", "O", "O", "O", "O", "O", "O", "O", "Ga", "Ga", "Ga", "Ga", "Ga", "Ga", "O", "O", "O", "O", "O", "O", "Ga", "Ga", "Ga", "Ga", "Ga", "Ga", "O", "O", "O", "O", "O", "O", "O", "O", "O", "O", "O", "O", "Ga", "Ga", "Ga", "Ga", "Ga", "Ga", "O", "O", "O", "O", "O", "O", "Ga", "Ga", "Ga", "Ga", "Ga", "Ga", "O", "O", "O", "O", "O", "O", "O", "O", "O", "O", "Ti", "Ti", "Ti", "Ti", "Ti", "Sb", "Sb", "Sb", "Sb", "Sb", "Sb", "Sb", "Sb", "Ti", "Ti", "Ti", "Ti", "Sb", "Sb", "Sb", "Sb", "Sb", "Sb", "Sb", "Sb", "Ti", "Ti", "Ti", "Ti"], "cartesian_positions_angstrom": [[-3.282, 3.068, -16.23], [-7.806, 5.842, -16.284], [-0.165, 2.762, -14.623], [-2.999, 2.098, -13.574], [-1.605, 5.301, -14.549], [-6.347, 3.351, -14.627], [-5.472, 6.424, -14.649], [-4.106, 4.593, -13.256], [-4.295, 4.591, -11.343], [-7.678, 1.523, -11.033], [-4.629, 1.857, -10.95], [-1.513, 1.624, -10.97], [-7.585, 4.081, -11.012], [-2.968, 2.982, -10.811], [-1.436, 4.184, -10.975], [-6.274, 2.734, -10.693], [-0.026, 2.847, -10.723], [-4.522, 0.186, -10.087], [-1.49, -0.002, -10.059], [-7.598, 5.71, -10.083], [-6.048, 0.019, -9.099], [-3.031, 0.077, -9.049], [-9.089, 0.001, -9.024], [-6.102, 2.93, -8.849], [-3.058, 2.968, -8.914], [0.008, 2.875, -8.839], [-4.557, 2.954, -7.829], [-1.541, 2.939, -7.838], [-7.61, 2.938, -7.769], [-6.067, 5.766, -7.052], [-3.037, 5.768, -7.051], [-0.003, 5.756, -7.048], [-4.556, 4.568, -7.002], [-7.585, 4.57, -6.99], [-1.528, 4.558, -7.012], [-4.558, 1.349, -6.923], [-7.584, 1.327, -6.893], [-1.53, 1.345, -6.91], [-3.041, 0.157, -5.073], [-0.006, 0.154, -5.075], [-6.068, 0.157, -5.07], [-3.038, 2.77, -4.931], [0.0, 2.77, -4.931], [-6.076, 2.77, -4.931], [-1.519, 1.561, -4.864], [-7.596, 1.561, -4.864], [-4.557, 1.561, -4.864], [-3.038, 4.38, -4.054], [0.0, 4.38, -4.054], [-6.076, 4.38, -4.054], [-1.519, 4.423, -3.02], [-7.596, 4.423, -3.02], [-4.557, 4.423, -3.02], [-1.519, 1.426, -2.931], [-7.596, 1.426, -2.931], [-4.557, 1.426, -2.931], [0.0, 1.469, -1.897], [-6.076, 1.469, -1.897], [-3.038, 1.469, -1.897], [-1.519, 4.288, -1.087], [-7.596, 4.288, -1.087], [-4.557, 4.288, -1.087], [0.0, 3.079, -1.02], [-6.076, 3.079, -1.02], [-3.038, 3.079, -1.02], [0.0, 5.69, -0.913], [-6.076, 5.69, -0.913], [-3.038, 5.69, -0.913], [-1.519, 4.504, 0.913], [-7.596, 4.504, 0.913], [-4.557, 4.504, 0.913], [-1.519, 1.308, 1.02], [-7.596, 1.308, 1.02], [-4.557, 1.308, 1.02], [0.0, 0.099, 1.087], [-6.076, 0.099, 1.087], [-3.038, 0.099, 1.087], [-1.519, 2.918, 1.897], [-7.596, 2.918, 1.897], [-4.557, 2.918, 1.897], [0.0, 2.961, 2.931], [-6.076, 2.961, 2.931], [-3.038, 2.961, 2.931], [0.0, 5.772, 3.02], [-6.076, 5.772, 3.02], [-3.038, 5.772, 3.02], [-7.596, 0.006, 4.054], [-4.557, 0.006, 4.054], [-1.519, 0.006, 4.054], [0.0, 2.826, 4.864], [-6.076, 2.826, 4.864], [-3.038, 2.826, 4.864], [-7.596, 1.616, 4.931], [-4.557, 1.616, 4.931], [-1.519, 1.616, 4.931], [-7.588, 4.236, 5.078], [-4.553, 4.24, 5.09], [-1.53, 4.238, 5.085], [0.002, 3.046, 6.895], [-6.083, 3.043, 6.913], [-3.034, 3.04, 6.93], [0.001, 5.652, 6.99], [-6.078, 5.633, 7.062], [-3.039, 5.637, 7.094], [-7.607, 4.439, 7.041], [-4.557, 4.431, 7.049], [-1.509, 4.44, 7.051], [-0.002, 1.456, 7.827], [-6.087, 1.459, 7.853], [-3.03, 1.464, 7.895], [-4.578, 1.533, 8.941], [-7.615, 1.48, 8.916], [-1.485, 1.489, 8.93], [-7.639, 4.315, 9.029], [-4.566, 4.299, 9.037], [-1.458, 4.316, 9.036], [-6.104, 4.348, 10.002], [-3.013, 4.387, 9.987], [-9.101, 4.278, 10.124], [-4.598, 1.275, 10.801], [-7.607, 1.413, 10.808], [-1.499, 1.397, 10.832], [-3.011, 0.184, 10.869], [-6.148, 0.146, 10.948], [-2.903, 2.83, 11.03], [-6.186, 2.798, 11.099], [-9.087, 2.682, 11.107], [-0.004, 0.073, 11.164], [-4.493, 4.162, 12.685], [-4.466, 1.467, 12.729], [-1.476, 1.535, 12.878], [-7.937, 4.272, 12.95], [-6.272, 3.469, 13.05], [-3.101, 2.75, 12.975], [-0.104, 5.792, 13.362], [-0.095, 2.859, 13.588], [-4.529, 5.677, 13.805], [-7.007, 1.218, 14.422], [-2.107, 4.538, 14.7], [-3.704, 1.489, 16.081], [-5.446, 4.188, 16.046], [-0.871, 1.46, 16.124], [-8.277, 4.242, 16.136], [-6.875, 1.363, 17.486], [-2.262, 4.318, 17.593], [-9.124, 5.766, 18.477], [-4.574, 2.85, 18.451], [-9.116, 2.851, 18.52], [-4.569, 5.762, 18.424], [-2.286, 1.412, 19.447], [-6.848, 4.306, 19.408], [-0.878, 4.302, 20.88], [-5.437, 1.392, 20.823], [-8.25, 1.394, 20.877], [-3.699, 4.333, 20.832], [-6.853, 4.3, 22.313], [-2.289, 1.422, 22.374], [-9.115, 2.802, 23.308], [-4.565, 5.784, 23.237], [-9.114, 5.692, 23.256], [-4.6, 2.894, 23.152]]}, "structure_relaxed_in_r2scan": {"lattice_angstrom": [[0.0, 5.808, 0.0], [-9.115, 0.0, 0.0], [1.164, 1.747, 40.314]], "species": ["Sb", "Sb", "Sb", "Sb", "Sb", "Sb", "Sb", "Ti", "O", "O", "O", "O", "O", "Ga", "O", "Ga", "Ga", "Ga", "Ga", "Ga", "O", "O", "O", "O", "O", "O", "Ga", "Ga", "Ga", "Ga", "Ga", "Ga", "O", "O", "O", "O", "O", "O", "O", "O", "O", "O", "O", "O", "Ga", "Ga", "Ga", "Ga", "Ga", "Ga", "O", "O", "O", "O", "O", "O", "Ga", "Ga", "Ga", "Ga", "Ga", "Ga", "O", "O", "O", "O", "O", "O", "O", "O", "O", "O", "O", "O", "Ga", "Ga", "Ga", "Ga", "Ga", "Ga", "O", "O", "O", "O", "O", "O", "Ga", "Ga", "Ga", "Ga", "Ga", "Ga", "O", "O", "O", "O", "O", "O", "O", "O", "O", "O", "O", "O", "Ga", "Ga", "Ga", "Ga", "Ga", "Ga", "O", "O", "O", "O", "O", "O", "Ga", "Ga", "Ga", "Ga", "Ga", "Ga", "O", "O", "O", "O", "O", "O", "O", "O", "O", "O", "Ti", "Ti", "Ti", "Ti", "Ti", "Sb", "Sb", "Sb", "Sb", "Sb", "Sb", "Sb", "Sb", "Ti", "Ti", "Ti", "Ti", "Sb", "Sb", "Sb", "Sb", "Sb", "Sb", "Sb", "Sb", "Ti", "Ti", "Ti", "Ti"], "cartesian_positions_angstrom": [[-3.459, 2.684, -16.141], [-7.983, 5.468, -16.174], [-0.465, 2.246, -14.44], [-3.245, 1.894, -13.432], [-1.582, 5.008, -14.358], [-6.514, 3.252, -14.333], [-5.924, 6.268, -14.36], [-4.186, 4.561, -13.217], [-4.404, 4.502, -11.237], [-7.655, 1.582, -10.944], [-4.649, 1.819, -10.818], [-1.482, 1.623, -10.857], [-7.602, 4.13, -10.934], [-2.973, 2.938, -10.84], [-1.454, 4.17, -10.892], [-6.229, 2.826, -10.726], [-0.014, 2.868, -10.703], [-4.548, 0.134, -10.041], [-1.498, -0.013, -10.019], [-7.605, 5.765, -10.05], [-6.07, 0.012, -9.014], [-3.043, 0.06, -8.995], [-9.094, -0.001, -8.964], [-6.104, 2.951, -8.827], [-3.056, 2.968, -8.891], [0.009, 2.892, -8.794], [-4.558, 2.951, -7.841], [-1.547, 2.942, -7.837], [-7.603, 2.948, -7.764], [-6.074, 5.754, -7.046], [-3.042, 5.757, -7.046], [-0.006, 5.749, -7.037], [-4.56, 4.554, -6.95], [-7.591, 4.559, -6.91], [-1.532, 4.549, -6.951], [-4.563, 1.35, -6.884], [-7.586, 1.333, -6.854], [-1.535, 1.345, -6.872], [-3.043, 0.165, -5.033], [-0.008, 0.165, -5.031], [-6.067, 0.166, -5.029], [-3.038, 2.77, -4.931], [0.0, 2.77, -4.931], [-6.076, 2.77, -4.931], [-1.519, 1.561, -4.864], [-7.596, 1.561, -4.864], [-4.557, 1.561, -4.864], [-3.038, 4.38, -4.054], [0.0, 4.38, -4.054], [-6.076, 4.38, -4.054], [-1.519, 4.423, -3.02], [-7.596, 4.423, -3.02], [-4.557, 4.423, -3.02], [-1.519, 1.426, -2.931], [-7.596, 1.426, -2.931], [-4.557, 1.426, -2.931], [0.0, 1.469, -1.897], [-6.076, 1.469, -1.897], [-3.038, 1.469, -1.897], [-1.519, 4.288, -1.087], [-7.596, 4.288, -1.087], [-4.557, 4.288, -1.087], [0.0, 3.079, -1.02], [-6.076, 3.079, -1.02], [-3.038, 3.079, -1.02], [0.0, 5.69, -0.913], [-6.076, 5.69, -0.913], [-3.038, 5.69, -0.913], [-1.519, 4.504, 0.913], [-7.596, 4.504, 0.913], [-4.557, 4.504, 0.913], [-1.519, 1.308, 1.02], [-7.596, 1.308, 1.02], [-4.557, 1.308, 1.02], [0.0, 0.099, 1.087], [-6.076, 0.099, 1.087], [-3.038, 0.099, 1.087], [-1.519, 2.918, 1.897], [-7.596, 2.918, 1.897], [-4.557, 2.918, 1.897], [0.0, 2.961, 2.931], [-6.076, 2.961, 2.931], [-3.038, 2.961, 2.931], [0.0, 5.772, 3.02], [-6.076, 5.772, 3.02], [-3.038, 5.772, 3.02], [-7.596, 0.006, 4.054], [-4.557, 0.006, 4.054], [-1.519, 0.006, 4.054], [0.0, 2.826, 4.864], [-6.076, 2.826, 4.864], [-3.038, 2.826, 4.864], [-7.596, 1.616, 4.931], [-4.557, 1.616, 4.931], [-1.519, 1.616, 4.931], [-7.591, 4.227, 5.032], [-4.556, 4.227, 5.04], [-1.527, 4.226, 5.035], [0.003, 3.044, 6.855], [-6.08, 3.039, 6.869], [-3.033, 3.035, 6.878], [0.001, 5.657, 6.936], [-6.073, 5.645, 6.978], [-3.038, 5.644, 6.99], [-7.603, 4.446, 7.03], [-4.553, 4.433, 7.041], [-1.511, 4.443, 7.046], [0.002, 1.454, 7.823], [-6.086, 1.451, 7.843], [-3.027, 1.446, 7.869], [-4.569, 1.515, 8.882], [-7.608, 1.482, 8.876], [-1.492, 1.47, 8.873], [-7.622, 4.336, 8.962], [-4.557, 4.308, 8.978], [-1.478, 4.317, 8.979], [-6.094, 4.372, 9.972], [-3.019, 4.344, 9.996], [-9.099, 4.318, 10.062], [-4.559, 1.33, 10.786], [-7.604, 1.452, 10.81], [-1.498, 1.4, 10.822], [-2.998, 0.169, 10.788], [-6.13, 0.186, 10.856], [-2.961, 2.764, 10.969], [-6.16, 2.83, 11.043], [-9.1, 2.705, 10.968], [-0.001, 0.106, 11.054], [-4.433, 4.124, 12.655], [-4.449, 1.409, 12.676], [-1.452, 1.562, 12.818], [-7.953, 4.298, 12.861], [-6.258, 3.574, 13.045], [-3.091, 2.702, 13.06], [-0.028, 5.855, 13.362], [-0.062, 2.88, 13.551], [-4.514, 5.653, 13.766], [-6.938, 1.304, 14.437], [-2.061, 4.583, 14.65], [-3.657, 1.536, 16.001], [-5.428, 4.251, 16.036], [-0.831, 1.461, 16.077], [-8.257, 4.329, 16.114], [-6.847, 1.421, 17.441], [-2.23, 4.328, 17.554], [-9.093, 5.801, 18.47], [-4.548, 2.888, 18.401], [-9.09, 2.888, 18.497], [-4.531, 5.802, 18.391], [-2.258, 1.445, 19.439], [-6.803, 4.348, 19.39], [-0.843, 4.353, 20.889], [-5.396, 1.431, 20.845], [-8.221, 1.431, 20.904], [-3.673, 4.366, 20.864], [-6.823, 4.329, 22.321], [-2.262, 1.469, 22.406], [-9.076, 2.861, 23.295], [-4.56, 5.839, 23.264], [-9.077, 5.727, 23.288], [-4.569, 2.933, 23.207]]}}, {"contact_face": "(112)", "contact_strains_percent": [4.6, -3.8], "area_angstrom2": 52.9, "formula": "Ga54O84Sb23Ti14", "electron_barrier_eV": 0.1, "hole_barrier_eV": 4.09, "interface_energy_J_per_m2": -0.07, "rough_electron_barriers_at_the_semiconductors_upper_and_lower_faces_from_the_field_in_its_middle_eV": [-0.07, 0.26], "k_mesh": [6, 4, 1], "largest_force_eV_per_angstrom": 0.052, "relaxation_settled": true, "thickest_mixed_layer_angstrom": 1.1, "contact_atoms": 37, "contact_atoms_over_3.6_angstrom_from_the_semiconductors": 24, "structure_from_the_learned_potential": {"lattice_angstrom": [[0.0, 5.808, 0.0], [-9.115, 0.0, 0.0], [-0.685, 1.135, 44.104]], "species": ["Sb", "Sb", "Ti", "Ti", "Sb", "Ti", "Sb", "Sb", "Sb", "Sb", "Ga", "Ga", "Ti", "Ga", "O", "Ti", "O", "O", "O", "O", "O", "O", "O", "O", "O", "O", "Ga", "Ga", "O", "Ga", "Ga", "Ga", "Ga", "O", "O", "O", "O", "O", "O", "Ga", "Ga", "Ga", "Ga", "Ga", "Ga", "O", "O", "O", "O", "O", "O", "O", "O", "O", "O", "O", "O", "Ga", "Ga", "Ga", "Ga", "Ga", "Ga", "O", "O", "O", "O", "O", "O", "Ga", "Ga", "Ga", "Ga", "Ga", "Ga", "O", "O", "O", "O", "O", "O", "O", "O", "O", "O", "O", "O", "Ga", "Ga", "Ga", "Ga", "Ga", "Ga", "O", "O", "O", "O", "O", "O", "Ga", "Ga", "Ga", "Ga", "Ga", "Ga", "O", "O", "O", "O", "O", "O", "O", "O", "O", "O", "O", "O", "Ga", "Ga", "Ga", "Ga", "Ga", "Ga", "O", "O", "O", "O", "O", "O", "Ga", "Ga", "Ga", "Ga", "Ga", "Ga", "O", "O", "O", "O", "O", "O", "O", "O", "O", "Ga", "Ga", "Ga", "O", "Ti", "O", "O", "Ti", "Ti", "Sb", "Sb", "Sb", "Sb", "Sb", "Sb", "Ti", "Ti", "Sb", "Sb", "Ti", "Ti", "Sb", "Sb", "Sb", "Sb", "Ti", "Ti", "Sb", "Sb", "Sb", "Sb"], "cartesian_positions_angstrom": [[-8.672, 1.402, -18.886], [-2.415, 1.379, -18.595], [-7.898, 4.292, -18.659], [-3.112, 4.277, -18.635], [-5.119, 5.681, -17.36], [-7.095, 1.609, -16.658], [-1.626, 4.321, -16.101], [-7.754, 4.468, -15.916], [-0.716, 1.541, -15.685], [-4.481, 2.1, -15.502], [-7.002, 1.748, -14.1], [-4.425, 0.909, -13.112], [-1.625, 4.359, -13.074], [-1.274, 1.453, -13.066], [-6.31, 0.173, -13.043], [-7.567, 4.639, -12.934], [-2.75, 0.043, -12.962], [-0.101, 5.651, -12.944], [-6.448, 3.103, -12.892], [-2.728, 2.868, -12.86], [-0.07, 3.1, -12.789], [-4.549, 1.452, -11.218], [-1.449, 1.581, -11.039], [-7.611, 4.39, -10.972], [-4.574, 4.112, -10.977], [-1.547, 4.252, -10.973], [-6.079, 2.885, -10.918], [-3.064, 2.897, -10.881], [-7.602, 1.709, -10.889], [-9.086, 2.93, -10.796], [-4.561, 5.711, -10.053], [-1.517, 0.028, -9.991], [-7.594, 0.15, -9.933], [-3.059, 0.054, -9.03], [-6.038, 0.066, -9.003], [-0.017, 0.07, -8.969], [-3.033, 2.841, -8.967], [-6.065, 2.895, -8.964], [-0.01, 2.945, -8.904], [-4.556, 2.91, -7.892], [-7.575, 2.927, -7.873], [-1.535, 2.92, -7.854], [-3.048, 5.749, -7.039], [-6.063, 5.744, -7.034], [-0.002, 5.737, -7.022], [-4.549, 4.525, -7.037], [-7.582, 4.543, -7.027], [-1.537, 4.54, -7.021], [-7.588, 1.342, -6.914], [-4.552, 1.34, -6.904], [-1.529, 1.338, -6.901], [-3.041, 0.15, -5.071], [0.002, 0.15, -5.072], [-6.074, 0.15, -5.073], [-3.038, 2.77, -4.931], [0.0, 2.77, -4.931], [-6.076, 2.77, -4.931], [-1.519, 1.561, -4.864], [-7.596, 1.561, -4.864], [-4.557, 1.561, -4.864], [-3.038, 4.38, -4.054], [0.0, 4.38, -4.054], [-6.076, 4.38, -4.054], [-1.519, 4.423, -3.02], [-7.596, 4.423, -3.02], [-4.557, 4.423, -3.02], [-1.519, 1.426, -2.931], [-7.596, 1.426, -2.931], [-4.557, 1.426, -2.931], [0.0, 1.469, -1.897], [-6.076, 1.469, -1.897], [-3.038, 1.469, -1.897], [-1.519, 4.288, -1.087], [-7.596, 4.288, -1.087], [-4.557, 4.288, -1.087], [0.0, 3.079, -1.02], [-6.076, 3.079, -1.02], [-3.038, 3.079, -1.02], [0.0, 5.69, -0.913], [-6.076, 5.69, -0.913], [-3.038, 5.69, -0.913], [-1.519, 4.504, 0.913], [-7.596, 4.504, 0.913], [-4.557, 4.504, 0.913], [-1.519, 1.308, 1.02], [-7.596, 1.308, 1.02], [-4.557, 1.308, 1.02], [0.0, 0.099, 1.087], [-6.076, 0.099, 1.087], [-3.038, 0.099, 1.087], [-1.519, 2.918, 1.897], [-7.596, 2.918, 1.897], [-4.557, 2.918, 1.897], [0.0, 2.961, 2.931], [-6.076, 2.961, 2.931], [-3.038, 2.961, 2.931], [0.0, 5.772, 3.02], [-6.076, 5.772, 3.02], [-3.038, 5.772, 3.02], [-7.596, 0.006, 4.054], [-4.557, 0.006, 4.054], [-1.519, 0.006, 4.054], [0.0, 2.826, 4.864], [-6.076, 2.826, 4.864], [-3.038, 2.826, 4.864], [-7.596, 1.616, 4.931], [-4.557, 1.616, 4.931], [-1.519, 1.616, 4.931], [-7.605, 4.238, 5.075], [-4.549, 4.238, 5.074], [-1.517, 4.238, 5.085], [-6.075, 3.054, 6.887], [-3.033, 3.038, 6.914], [-0.006, 3.037, 6.918], [-6.075, 5.65, 7.016], [-3.026, 5.655, 7.049], [-0.017, 5.652, 7.06], [-7.606, 4.452, 7.026], [-4.548, 4.451, 7.028], [-1.523, 4.432, 7.062], [-6.073, 1.471, 7.823], [-3.029, 1.463, 7.885], [-0.003, 1.464, 7.894], [-4.575, 1.502, 8.924], [-7.567, 1.492, 8.925], [-1.522, 1.525, 8.983], [-7.602, 4.31, 8.978], [-4.546, 4.316, 8.986], [-1.534, 4.284, 9.061], [-6.078, 4.38, 9.945], [-9.099, 4.326, 10.029], [-3.065, 4.33, 10.061], [-4.557, 1.375, 10.81], [-7.595, 1.36, 10.817], [-1.51, 1.22, 10.865], [-9.069, 0.126, 10.918], [-3.082, 0.145, 10.93], [-6.065, 2.833, 10.998], [-6.076, 0.083, 11.054], [-8.988, 2.796, 11.093], [-3.192, 2.844, 11.19], [-1.527, 1.58, 12.731], [-4.763, 1.509, 12.847], [-7.429, 1.564, 12.852], [-6.055, 2.958, 12.897], [-9.105, 2.59, 13.031], [-3.114, 2.498, 13.136], [-7.268, 4.296, 13.474], [-6.077, 5.817, 13.451], [-4.7, 4.254, 13.556], [-0.727, 4.193, 13.732], [-8.659, 4.574, 15.017], [-3.972, 4.617, 15.372], [-2.933, 1.55, 15.605], [-0.129, 1.592, 15.632], [-6.179, 0.417, 16.089], [-1.649, 4.583, 17.122], [-4.816, 3.335, 17.808], [-7.601, 3.358, 17.904], [-8.493, 0.393, 17.996], [-3.917, 0.449, 18.006], [-1.647, 2.158, 18.779], [-6.209, 0.447, 19.711], [-8.429, 2.128, 20.46], [-3.995, 2.143, 20.458], [-3.079, 5.033, 20.459], [-0.249, 5.032, 20.446], [-6.208, 3.823, 21.214], [-1.67, 2.131, 22.146], [-3.958, 3.826, 22.966], [-8.464, 3.864, 22.895], [-7.595, 0.96, 23.05], [-4.787, 0.961, 23.083], [-1.649, 5.432, 23.675], [-6.275, 3.94, 25.017]]}, "structure_relaxed_in_r2scan": {"lattice_angstrom": [[0.0, 5.808, 0.0], [-9.115, 0.0, 0.0], [-0.88, 0.949, 44.075]], "species": ["Sb", "Sb", "Ti", "Ti", "Sb", "Ti", "Sb", "Sb", "Sb", "Sb", "Ga", "Ga", "Ti", "Ga", "O", "Ti", "O", "O", "O", "O", "O", "O", "O", "O", "O", "O", "Ga", "Ga", "O", "Ga", "Ga", "Ga", "Ga", "O", "O", "O", "O", "O", "O", "Ga", "Ga", "Ga", "Ga", "Ga", "Ga", "O", "O", "O", "O", "O", "O", "O", "O", "O", "O", "O", "O", "Ga", "Ga", "Ga", "Ga", "Ga", "Ga", "O", "O", "O", "O", "O", "O", "Ga", "Ga", "Ga", "Ga", "Ga", "Ga", "O", "O", "O", "O", "O", "O", "O", "O", "O", "O", "O", "O", "Ga", "Ga", "Ga", "Ga", "Ga", "Ga", "O", "O", "O", "O", "O", "O", "Ga", "Ga", "Ga", "Ga", "Ga", "Ga", "O", "O", "O", "O", "O", "O", "O", "O", "O", "O", "O", "O", "Ga", "Ga", "Ga", "Ga", "Ga", "Ga", "O", "O", "O", "O", "O", "O", "Ga", "Ga", "Ga", "Ga", "Ga", "Ga", "O", "O", "O", "O", "O", "O", "O", "O", "O", "Ga", "Ga", "Ga", "O", "Ti", "O", "O", "Ti", "Ti", "Sb", "Sb", "Sb", "Sb", "Sb", "Sb", "Ti", "Ti", "Sb", "Sb", "Ti", "Ti", "Sb", "Sb", "Sb", "Sb", "Ti", "Ti", "Sb", "Sb", "Sb", "Sb"], "cartesian_positions_angstrom": [[-8.492, 1.534, -18.85], [-2.2, 1.475, -18.643], [-7.656, 4.379, -18.647], [-2.893, 4.325, -18.711], [-5.184, 5.837, -17.924], [-7.18, 1.521, -16.496], [-1.648, 4.362, -16.005], [-7.822, 4.39, -15.865], [-0.889, 1.465, -15.724], [-4.545, 1.914, -15.555], [-7.016, 1.778, -14.008], [-4.424, 0.898, -13.1], [-1.63, 4.371, -13.11], [-1.273, 1.473, -13.09], [-6.278, 0.145, -12.9], [-7.579, 4.686, -12.932], [-2.77, 0.009, -12.873], [-0.102, 5.653, -12.845], [-6.442, 3.12, -12.816], [-2.737, 2.895, -12.808], [-0.08, 3.094, -12.743], [-4.543, 1.473, -11.166], [-1.458, 1.587, -10.985], [-7.616, 4.361, -10.905], [-4.569, 4.113, -10.888], [-1.544, 4.232, -10.883], [-6.088, 2.906, -10.911], [-3.052, 2.909, -10.872], [-7.606, 1.717, -10.816], [-9.093, 2.942, -10.788], [-4.562, 5.74, -10.037], [-1.52, 0.03, -9.983], [-7.6, 0.133, -9.927], [-3.059, 0.051, -8.985], [-6.044, 0.064, -8.963], [-0.02, 0.073, -8.928], [-3.037, 2.844, -8.917], [-6.064, 2.9, -8.914], [-0.012, 2.948, -8.858], [-4.557, 2.923, -7.876], [-7.578, 2.93, -7.866], [-1.537, 2.928, -7.845], [-3.047, 5.75, -7.038], [-6.066, 5.742, -7.032], [-0.003, 5.732, -7.019], [-4.55, 4.525, -6.97], [-7.586, 4.536, -6.967], [-1.538, 4.535, -6.957], [-7.589, 1.343, -6.871], [-4.554, 1.342, -6.866], [-1.528, 1.34, -6.862], [-3.042, 0.161, -5.03], [0.0, 0.159, -5.035], [-6.076, 0.16, -5.033], [-3.038, 2.77, -4.931], [0.0, 2.77, -4.931], [-6.076, 2.77, -4.931], [-1.519, 1.561, -4.864], [-7.596, 1.561, -4.864], [-4.557, 1.561, -4.864], [-3.038, 4.38, -4.054], [0.0, 4.38, -4.054], [-6.076, 4.38, -4.054], [-1.519, 4.423, -3.02], [-7.596, 4.423, -3.02], [-4.557, 4.423, -3.02], [-1.519, 1.426, -2.931], [-7.596, 1.426, -2.931], [-4.557, 1.426, -2.931], [0.0, 1.469, -1.897], [-6.076, 1.469, -1.897], [-3.038, 1.469, -1.897], [-1.519, 4.288, -1.087], [-7.596, 4.288, -1.087], [-4.557, 4.288, -1.087], [0.0, 3.079, -1.02], [-6.076, 3.079, -1.02], [-3.038, 3.079, -1.02], [0.0, 5.69, -0.913], [-6.076, 5.69, -0.913], [-3.038, 5.69, -0.913], [-1.519, 4.504, 0.913], [-7.596, 4.504, 0.913], [-4.557, 4.504, 0.913], [-1.519, 1.308, 1.02], [-7.596, 1.308, 1.02], [-4.557, 1.308, 1.02], [0.0, 0.099, 1.087], [-6.076, 0.099, 1.087], [-3.038, 0.099, 1.087], [-1.519, 2.918, 1.897], [-7.596, 2.918, 1.897], [-4.557, 2.918, 1.897], [0.0, 2.961, 2.931], [-6.076, 2.961, 2.931], [-3.038, 2.961, 2.931], [0.0, 5.772, 3.02], [-6.076, 5.772, 3.02], [-3.038, 5.772, 3.02], [-7.596, 0.006, 4.054], [-4.557, 0.006, 4.054], [-1.519, 0.006, 4.054], [0.0, 2.826, 4.864], [-6.076, 2.826, 4.864], [-3.038, 2.826, 4.864], [-7.596, 1.616, 4.931], [-4.557, 1.616, 4.931], [-1.519, 1.616, 4.931], [-7.604, 4.23, 5.039], [-4.554, 4.229, 5.036], [-1.519, 4.229, 5.046], [-6.079, 3.061, 6.853], [-3.035, 3.047, 6.872], [-0.004, 3.043, 6.878], [-6.08, 5.667, 6.96], [-3.027, 5.669, 6.98], [-0.015, 5.669, 6.989], [-7.609, 4.462, 7.023], [-4.55, 4.463, 7.018], [-1.521, 4.443, 7.06], [-6.079, 1.477, 7.823], [-3.036, 1.465, 7.871], [-0.003, 1.464, 7.886], [-4.576, 1.518, 8.884], [-7.573, 1.504, 8.894], [-1.526, 1.53, 8.926], [-7.612, 4.327, 8.942], [-4.55, 4.336, 8.934], [-1.528, 4.298, 9.008], [-6.079, 4.409, 9.921], [-9.106, 4.326, 10.03], [-3.064, 4.342, 10.029], [-4.553, 1.414, 10.81], [-7.599, 1.375, 10.827], [-1.524, 1.275, 10.849], [-9.084, 0.149, 10.85], [-3.086, 0.171, 10.842], [-6.067, 2.875, 10.955], [-6.067, 0.129, 10.967], [-9.026, 2.785, 11.049], [-3.161, 2.846, 11.108], [-1.561, 1.578, 12.69], [-4.754, 1.546, 12.791], [-7.422, 1.587, 12.793], [-6.078, 2.985, 12.892], [-9.13, 2.53, 13.076], [-3.11, 2.558, 13.182], [-7.272, 4.352, 13.441], [-5.958, 5.819, 13.503], [-4.706, 4.241, 13.511], [-0.783, 4.186, 13.617], [-8.685, 4.638, 14.843], [-3.978, 4.602, 15.398], [-2.914, 1.366, 15.578], [-0.068, 1.542, 15.6], [-6.147, 0.391, 16.122], [-1.586, 4.534, 17.108], [-4.766, 3.26, 17.791], [-7.576, 3.349, 18.07], [-8.412, 0.358, 17.97], [-3.894, 0.393, 18.021], [-1.596, 2.077, 18.753], [-6.173, 0.385, 19.738], [-8.41, 2.018, 20.482], [-3.92, 2.064, 20.419], [-3.022, 4.936, 20.409], [-0.195, 4.93, 20.436], [-6.172, 3.69, 21.193], [-1.628, 2.014, 22.168], [-3.89, 3.681, 22.873], [-8.431, 3.694, 22.869], [-7.56, 0.797, 23.012], [-4.725, 0.78, 22.94], [-1.598, 5.295, 23.654], [-6.225, 3.738, 24.933]]}}], "notes_on_the_results": {"notes": ["in cells 1, 2 and 3 one or more of the contact's atoms have at least four O neighbours, as in their oxide, which the mixed layer's thickness can miss; the barrier is that of this reacted interface", "in cell 1 the two interfaces together hold much more O than the semiconductor's formula gives, as the search could add and remove atoms; a real contact with less O to draw on could have another barrier", "at electron barriers under 0.31 eV the Fermi level is inside r²SCAN's own conduction band, whose electrons may hold the barrier up", "a negative interface energy may mean that the two crystals gain by reacting, or may come from where a free chemical potential was put in its range. The barrier is that of the arrangements found, and another search could give a different one", "the search could add or remove atoms at the chemical potentials given, as if from a reservoir, and the interface energy includes what that gained; had the two crystals been their only source, with pure elements left over, the same cells would give 0.84 J/m², or less if those elements reacted in turn", "the valence edge is the highest level on the k-mesh, without spin–orbit coupling, so the gap and the hole barrier may be a little over this method's converged values"]}, "run_times": ["structure search with the learned potential PET-MAD, 3 runs (161 to 175 atoms): 897 to 1,124 s each on 16 vCPUs (AMD EPYC).", "r²SCAN relaxation, 3 runs (161 to 175 atoms): 378 to 843 s each on 16 vCPUs (Intel Xeon).", "r²SCAN single point (173 atoms): 2,810 s on 16 vCPUs (Intel Xeon).", "r²SCAN single point, 2 runs (161 to 175 atoms): 284 to 351 s each on 16 vCPUs (Intel Xeon)."]}